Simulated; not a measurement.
{"formula": "Ca3BN3", "space_group": "P4/mmm", "property": "surface energy and band edges", "of": {"face": "(2 1 0)", "termination": "half a plane of Ca2N, with CaBN2 at 0.79 Å beneath it as cut"}, "method": {"name": "r²SCAN on a slab, with HSE06 for the band edges that are marked so", "program": "dft", "known_error": "In our tests on ten faces, ionisation energies were on average 0.4 eV off in HSE06 and 0.8 in r²SCAN, and up to 1.1 and 1.7 too low (MgO), and seven faces' affinities 0.3 and 0.4 eV off on average, and up to 0.9 and 1.2; the surface energy is untested."}, "notes": ["The band edges are the crystal's own, and leave out the face's states in the gap.", "The cut leaves half of one plane on each side, and a face that ends in a whole plane can have very different values.", "The cut breaks 18.7 Ca–N (2.51 to 2.55 Å) bonds per nm², for the two new faces together.", "The slab is bare and stoichiometric. A learned potential (PET-OMat) chose its cut and starting positions, from which r²SCAN relaxed it, with its middle held. A reconstruction may have been missed."], "values": {"surface_energy_J_per_m2": 0.95, "ionisation_energy_eV": 2.22, "electron_affinity_eV": 1.33, "ionisation_energy_hse06_eV": 2.51, "electron_affinity_hse06_eV": 1.18, "gap_at_face_eV": 0.64, "empty_surface_states_below_conduction_bottom_eV": 0.24, "tensile_surface_stress_averaged_over_directions_N_per_m": 0.6, "outer_atoms_move_out_from_slab_middle_A": {"Ca": 0.03, "N": -0.13}}, "structure": {"cell": {"a": 3.548, "c": 8.108}, "sites": [["Ca", "1a", 0, 0, 0], ["Ca", "2h", 0.5, 0.5, 0.2771], ["B", "1b", 0, 0, 0.5], ["N", "1c", 0.5, 0.5, 0], ["N", "2g", 0, 0, 0.334]], "relaxed_in": "r²SCAN", "starting_structure": "a measured one from the Crystallography Open Database", "slab": {"atoms": 154, "thickness_A": 17.5, "surface_cell": {"a": 7.93, "b": 16.22, "gamma": 90.0}}}, "ground_state": {"method": "r²SCAN", "program": "dft", "energy_above_hull_meV_per_atom": 0, "magnetic_order": "none"}, "notes_on_the_results": {"notes": ["The remaining notes are on the crystal's structure and ground state.", "At its size, the gap in r²SCAN is typically 20 to 40% too narrow, by our tests, and can be under half the real one."]}, "run_times": {"this_property": ["The learned potential PET-OMat, first guess at the structure, which DFT may not use (7 atoms): 8 s on 4 vCPUs (Intel Xeon).", "The learned potential PET-OMat, screening and relaxations of candidate slabs, 3 runs (at most 128 atoms): from 75 s (1 face) to 7.4 min (13 faces) on 16 vCPUs (AMD EPYC), summing to 11 min.", "r²SCAN relaxation in a fixed cell (35 atoms, 15 k-points, cell with vacuum, 5 steps): 44 s on 4 vCPUs (Intel Xeon Platinum 8488C).", "r²SCAN relaxation in a fixed cell, 5 runs (cell with vacuum): from 17 s (49 atoms, 15 k-points, 2 steps) to 2.0 min (154 atoms, 6 k-points, 5 steps) on 16 vCPUs (AMD EPYC), summing to 5.2 min.", "r²SCAN single point, 5 runs: from 11 s (7 atoms, 336 k-points) to 53 s (35 atoms, 24 k-points, cell with vacuum) on 4 vCPUs, summing to 2.2 min.", "r²SCAN single point, 11 runs: from 17 s (56 atoms, 9 k-points, cell with vacuum) to 2.3 min (154 atoms, 8 k-points, cell with vacuum) on 16 vCPUs (AMD EPYC), summing to 10 min.", "r²SCAN single point with band energies, 3 runs (cell with vacuum): from 54 s (49 atoms, 24 k-points, bands at 22 k-points) to 3.8 min (154 atoms, 8 k-points, bands at 14 k-points) on 16 vCPUs (AMD EPYC), summing to 5.9 min.", "r²SCAN single point with band energies, 2 runs (7 atoms, bands at 1 k-point): 5 s (144 k-points) and 7 s (216 k-points) on 4 vCPUs (AMD EPYC).", "HSE06 single point (7 atoms, 144 k-points): 8 s on 16 vCPUs (Intel Xeon).", "HSE06 single point, 2 runs (cell with vacuum): 6.0 min (35 atoms, 8 k-points) and 40 min (56 atoms, 9 k-points) on 16 vCPUs (AMD EPYC).", "HSE06 single point (98 atoms, 3 k-points, cell with vacuum): 55 min on 32 vCPUs (AMD EPYC).", "Together these used 50 vCPU-hours.", "These runs were for 4 cuts of its faces together."]}}